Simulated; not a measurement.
{"formula": "Ge4SeS3", "space_group": "Pm", "property": "Seebeck coefficient against doping and temperature", "of": {"carriers": "electrons"}, "method": {"name": "Boltzmann equation at a constant relaxation time, on r²SCAN's bands with spin–orbit coupling and without rVV10", "program": "The DFT code and BoltzTraP2 26.3.1", "known_error": "In our tests on 18 doped crystals with gaps under 1 eV in r²SCAN, it missed 76 measured coefficients by 24 μV/K in the median, and nine in ten by under 100. Our checks add no k-points between the lines that a note describes, so a value can occasionally be off by several times what they show, above all where many bands cross near an edge, as in a supercell."}, "notes": ["Each mass is that of one parabolic band with as many electrons and the same conductivity or Seebeck coefficient. Those are of the electrons alone, and count the undoped crystal's own among them.", "While one sign of carrier conducts, the coefficient depends on how the relaxation time changes with energy, and not on its length. The second set of values has scattering in proportion to the density of states, which in doped crystals missed measurements by more, nearly always falling short, and sometimes had the wrong sign.", "Doping only moves the Fermi level in the static crystal's bands, which is crude at 10²¹ per cm³. Phonon drag and polarons are left out, and whether the crystal can be so doped or so heated isn't calculated."], "caution": "Some of these results are doubtful; see the notes after them.", "structure": {"cell": {"a": 4.626, "b": 3.655, "c": 10.96, "beta": 90.07}, "sites": [["Ge", "1a", 0, 0, 0], ["Ge", "1a", 0.4955, 0, 0.3824], ["Ge", "1b", -0.0785, 0.5, 0.4843], ["Ge", "1b", 0.4126, 0.5, 0.8984], ["Se", "1a", 0.7201, 0, 0.8028], ["S", "1a", 0.2169, 0, 0.5641], ["S", "1b", 0.1998, 0.5, 0.3031], ["S", "1b", 0.6994, 0.5, 0.0768]], "relaxed_in": "r²SCAN+rVV10", "starting_structure": "a calculated one from the Open Quantum Materials Database"}, "values": {"net_doping_per_cm3": [1e+18, 1e+19, 1e+20, 1e+21], "seebeck_coefficient_microvolt_per_K": {"300 K": [-470, -273, -88, -39], "600 K": [-546, -350, -166, -76], "900 K": [-283, -409, -232, -112]}, "seebeck_coefficient_with_scattering_by_density_of_states_microvolt_per_K": {"300 K": [-455, -262, -74, 7], "600 K": [-512, -314, -113, 12], "900 K": [-402, -346, -151, -3]}, "seebeck_coefficient_by_axis_microvolt_per_K": {"best conducting": {"300 K": [-470, -273, -85, -34], "600 K": [-541, -344, -158, -67], "900 K": [-295, -398, -220, -100]}, "second": {"300 K": [-473, -277, -95, -43], "600 K": [-555, -360, -175, -85], "900 K": [-247, -421, -246, -125]}, "third": {"300 K": [-429, -234, -107, -58], "600 K": [-604, -414, -267, -107], "900 K": [-414, -511, -330, -145]}}, "conductivity_over_relaxation_time_1e18_per_ohm_m_s": {"300 K": [0.069, 0.69, 6.7, 49], "600 K": [0.066, 0.66, 6.4, 46], "900 K": [0.12, 0.61, 5.8, 42]}, "conductivity_over_relaxation_time_by_axis_1e18_per_ohm_m_s": {"best conducting": {"300 K": [0.14, 1.4, 14, 84], "600 K": [0.14, 1.3, 13, 79], "900 K": [0.23, 1.2, 11, 73]}, "second": {"300 K": [0.059, 0.59, 6.0, 51], "600 K": [0.06, 0.6, 6.0, 49], "900 K": [0.12, 0.58, 5.6, 46]}, "third": {"300 K": [0.0043, 0.041, 0.26, 10], "600 K": [0.0041, 0.041, 0.45, 9.4], "900 K": [0.01, 0.057, 0.62, 8.7]}}, "undoped_seebeck_coefficient_microvolt_per_K": {"600 K": -47, "900 K": -23}, "undoped_seebeck_coefficient_with_scattering_by_density_of_states_microvolt_per_K": {"600 K": -371, "900 K": -292}, "undoped_seebeck_coefficient_by_axis_microvolt_per_K": {"best conducting": {"600 K": -143, "900 K": -47}, "second": {"600 K": 110, "900 K": 29}, "third": {"600 K": 13, "900 K": -160}}, "undoped_conductivity_over_relaxation_time_1e18_per_ohm_m_s": {"600 K": 0.0039, "900 K": 0.099}, "undoped_conductivity_over_relaxation_time_by_axis_1e18_per_ohm_m_s": {"best conducting": {"600 K": 0.0072, "900 K": 0.18}, "second": {"600 K": 0.0043, "900 K": 0.1}, "third": {"600 K": 0.00027, "900 K": 0.0083}}, "undoped_carriers_of_each_sign_per_cm3": {"600 K": 3.3e+16, "900 K": 9.1e+17}, "fermi_level_above_the_conduction_band_bottom_eV": {"300 K": [-0.08, -0.02, 0.09, 0.35], "600 K": [-0.21, -0.09, 0.06, 0.33], "900 K": [-0.33, -0.18, 0.02, 0.3]}, "conductivity_mass_in_electron_masses": {"300 K": [0.41, 0.41, 0.42, 0.58], "600 K": [0.43, 0.43, 0.44, 0.62], "900 K": [0.47, 0.47, 0.49, 0.66]}, "seebeck_mass_in_electron_masses": {"300 K": [0.83, 0.82, 0.67, 1.3], "600 K": [0.76, 0.76, 0.76, 1.3], "900 K": [0.86, 0.86, 0.91, 1.4]}, "highest_power_factor_over_relaxation_time_1e10_W_per_m_K2_s": {"300 K": 8.3, "600 K": 27, "900 K": 54}, "doping_at_that_power_factor_per_cm3": {"300 K": 6e+20, "600 K": 8e+20, "900 K": 1e+21}, "seebeck_coefficient_at_that_power_factor_microvolt_per_K": {"300 K": -48, "600 K": -82, "900 K": -112}, "with_a_coefficient_of_at_least_100_microvolt_per_K": {"highest_power_factor_over_relaxation_time_1e10_W_per_m_K2_s": {"300 K": 6.7, "600 K": 24}, "doping_at_that_power_factor_per_cm3": {"300 K": 4e+19, "600 K": 4e+20}, "seebeck_coefficient_at_that_power_factor_microvolt_per_K": {"300 K": -167, "600 K": -101}}, "gap_of_these_bands_eV": 0.8}, "ground_state": {"method": "r²SCAN+rVV10", "program": "dft", "energy_above_hull_meV_per_atom": 74, "magnetic_order": "none"}, "notes_on_the_results": {"notes": ["The undoped crystal's own electrons and holes change the coefficient by 10 μV/K or more up to 10¹⁸ per cm³ at 900 K, and the second set's often at heavier doping and lower temperature too. Those values hang on the gap, and on giving electrons and holes the same relaxation time. r²SCAN usually makes a gap too narrow. HSE06 gives these bands a gap of 1.05 eV.", "The bands have a gap of 0.80 eV, against a gap of 0.82 eV without spin–orbit coupling.", "Within 0.3 eV of their bottom, the conduction bands have minima at a point near k = (0.45, 0, 0.06) (2 valleys), at a point near k = (0, 0.25, 0) (2 valleys, 0.14 eV higher), at the zone-boundary point k = (0.5, 0, 0) (one valley, 0.21 eV higher), at a point near k = (0.01, 0.45, −0.17) (2 valleys, in one spin–orbit branch, 0.26 eV higher) and further off at other points. Here k is in the reciprocal axes of the conventional cell. Valleys with a barrier of under 15 meV between them count as one. Where the coupling parts the spins, a valley that is named for a point may lie beside it. Where two bands cross, the interpolation can make the crossing look like a valley.", "The sums count the calculated bands' states within 1.2 eV of the band edges, with BoltzTraP2's limit on the Fermi function's argument (fd._FD_XMAX) set to 60. For the second set, our script finds the mean squared velocity at each energy in bins of 0.005 meV, on up to eight randomly shifted k-meshes.", "BoltzTraP2 interpolated the bands from 1,947 k-points that symmetry leaves distinct, and misses further points near the edges by about 1 meV. The crystal's lattice planes lie up to 11.0 Å apart, so each k-point near a band edge was put on a line of 16 across the zone, at right angles to those planes. As a check, the sums were repeated with lines of half as many, and with a Fourier series that is smoother from one line to the next, each time with other random shifts. That changes the given tables of Seebeck coefficients and conductivities by 3% or less, with a coefficient's size taken as at least 86 μV/K and at most 500.", "The undoped values hang on the gap, and the coefficient above all on the assumption that electrons and holes have the same relaxation time. At 600 K they hold only for a perfect crystal, since a real one's defects can outnumber so few carriers. At 300 K so few carriers cross the gap that they aren't given.", "The values without an axis are for grains of all orientations side by side. In so low a symmetry the axes are the conductivity's principal ones, which are found anew at each doping and temperature. It can conduct under 5% as well along the third as it does at best, so the coefficient there is of little use, and a few carriers of the other sign can set it.", "The highest power factor is sought among the dopings of 10¹⁷ to 10²¹ per cm³ that give the coefficient the carriers' own sign, and leave the Fermi level within 0.5 eV of the gap. At 900 K it is still rising at one of those limits. At 300 and 600 K its coefficient is under 100 μV/K in size, so the carriers' own conduction of heat would leave a poor thermoelectric.", "The remaining notes are on the crystal's structure and ground state.", "The crystal's relaxation moved far from the starting structure.", "At its size, the gap in r²SCAN+rVV10 is typically 20 to 40% too narrow, by our tests, and can be under half the real one."]}, "run_times": {"this_property": ["r²SCAN single point, 2 runs (8 atoms): 6 s (60 k-points) and 19 s (192 k-points) on 4 vCPUs.", "r²SCAN single point with band energies (8 atoms, 120 k-points, bands at 219 k-points): 14 s on 16 vCPUs (AMD EPYC).", "r²SCAN single point with band energies, 3 runs (8 atoms, 120 k-points): from 9 s (bands at 10 k-points) to 14 s (bands at 49 k-points) on 4 vCPUs (AMD EPYC), summing to 34 s.", "r²SCAN+SOC single point with band energies, 4 runs (8 atoms, 100 k-points): from 27 s (bands at 64 k-points) to 64 s (bands at 192 k-points) on 16 vCPUs (AMD EPYC), summing to 3.3 min.", "r²SCAN+SOC single point with band energies, 6 runs (8 atoms, 100 k-points): from 3.1 min (bands at 231 k-points) to 5.2 min (bands at 230 k-points) on 4 vCPUs (Intel Xeon), summing to 23 min.", "BoltzTraP2, band interpolation and Boltzmann transport (8 atoms, 16 bands, 1,947 irreducible k-points): 1.7 min on 16 vCPUs (AMD EPYC).", "BoltzTraP2, band interpolation and Boltzmann transport, 2 runs (8 atoms, 16 bands): 85 s (1,947 irreducible k-points) and 1.7 min (1,151 irreducible k-points) on 4 vCPUs (AMD EPYC).", "BoltzTraP2, band interpolation and search for valleys (8 atoms, 16 bands, 569 irreducible k-points): 26 s on 4 vCPUs (Intel Xeon).", "Together these used 3.2 vCPU-hours."]}}